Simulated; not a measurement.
{"series": "Guests put into the same voids of amorphous WN, in which only the guest changes", "guest": "Ti", "host": "amorphous WN", "what": "One extra Ti atom, put in turn into each cell's roomiest void and the roomiest that lies 4.5 Å or more from that, and the lowest way that was found out of the place in which it comes to rest. That can be the site of a host atom, which it has pushed away. These are single hops, often uphill or with neighbours moving too, and not a path across the film.", "method": "Plane-wave PAW DFT in our DFT code, in neutral cells at the host's own lattice, with a Gaussian smearing of 0.1 eV and no vibrational terms. r²SCAN relaxed the atoms to about 0.025 eV/Å, and ran climbing-image elastic bands to 0.06, at the one k-point (¼, ¼, ¼) and without the program's default test that a top has only one unstable direction. Its energies are single points with a search for lower electronic states, on a shifted 2×2×2 mesh, with a smooth cutoff centred on 510 eV, and are extrapolated to no smearing. PBEsol and RPBE have the same structures, scaled to the host's volume in that functional, with no relaxation or search of their own, so a very low barrier can come out negative. They start from r²SCAN's state, or for a foreign guest from V to Ni afresh, with a moment on it.", "search": "The learned potential PET-MAD-S 1.6 let the guest fall, up to six times, to any lower state that it found within 2 Å or behind a barrier under 0.3 eV. It then pulled it in up to 16 directions until it rested in a well 2 Å or more away, and relaxed up to six of those paths. r²SCAN ran up to four of the lowest. From r²SCAN's start, another learned potential then made bands to up to 32 points around the guest, and r²SCAN ran up to three of the lowest. Where r²SCAN met a lower start, both searches proposed again from there, for up to six rounds in all. r²SCAN's lowest band from the last start that moves the guest 1.8 Å or more is given, with any that ends in a well preferred.", "definitions": "The solution energy is the cell's with the guest, less the host's and that of an atom of the guest's element. Where the host relaxed to a lower state once the guest was taken out, that state is the reference (host_settled_by_eV). The barrier is the path's top over its start, and the top over the element is the sum of those two. Any settling of the glass along the path counts in its top and end. An element's reference is its crystal, relaxed in each functional: hexagonal close-packed Ti. A rate is (kT/h) exp(−barrier/kT), with that prefactor assumed, for a guest that is already at the start. It ignores the hop back, and so is no rate of diffusion. Neighbours lie within 0.45 Å of the sum of the two covalent radii. Charges and volumes are Bader's, and are null where the program warned of unstable basins at or beside the guest, and for Be, whose charges proved erratic. Moments are Hirshfeld's, and in a host that is otherwise no magnet a small one on the cell alone may be an artefact. atoms_near lists those within 3.6 Å of the guest, by their x, y and z from it in Å. band is at the one k-point, and gives each image's distance of the guest from its start in Å, and its energy in eV. Of the other bands, an unfinished one was usually stopped as too high, so its top is no saddle, and one to no well ends under 0.05 eV below its top. band's_warnings are the program's own codes. estimated_change_at_a_relaxed_volume_eV comes from the pressures and the bulk modulus, and isn't included in any value.", "lab_check": "This missed its check. It rests on three loose measurements of Cu's activation energy, with a mark of 25% on average. The last probably includes the energy of solution, and our mean top over the element is 58% under it. We found no value that we could use for amorphous Ta–N, Ta–Si–N, Ti–Si–N, W–N or a carbide. In 32 scored cases in metallic glasses the same barrier was on average 53% off, and too low in all. So these single hops' barriers and rates shouldn't be taken for those of long-range diffusion. No solution energy was checked.", "known_errors": "Sites differ, so in nitrides and carbides a case's mean solution energy has a standard error of about 0.24 eV (34% of its typical size), and its mean barrier one of 0.23 eV (18%). In other hosts those are 0.16 eV (26%) and 0.18 eV (16%). A missed path leaves a barrier too high, and a missed site leaves a solution energy too high and usually its barrier too low. A settling of the glass that no run exposed counts as binding, and leaves a solution energy too low. The later rounds of the search lowered the first round's top by over 0.1 eV in 161 of 791 voids. In 5% of hops the motion across the top is chiefly the host's, so the barrier of the guest's own step may differ. In 15 cases, a search twice as hard from another seed moved 90 solution energies by a mean of 0.24 eV (31% of their mean size): 22 down and 14 up by over 0.1 eV, and at worst by 2.0. It moved 88 barriers by a mean of 0.29 eV (22% of their mean size): 22 down and 24 up by over 0.1 eV, and at worst by 2.5. It moved those 15 cases' mean barriers by a mean of 0.16 eV (12% of their mean size). Going from the one k-point to the mesh moved 1309 barriers of voids and vacancies by a mean of 0.05 eV (5% of their mean size), and a 3×3×3 mesh then moved 16 voids' barriers by a mean of 0.02 eV (1% of their mean size). VASP's r²SCAN, on the same structures, differed from 23 barriers by a mean of 0.005 eV (0.5% of their mean size). The test of a top's order left 13 voids' barriers unchanged, 12 of them in metallic glasses. Three more, in trial cells of nitrides, gave no comparison, as the repeat found a lower start. No larger cell was tried.", "the_host": {"cells": "3 periodic cells with no surface, chosen from four or five for a low energy and no strong Bragg peak, though so small a cell can be partly ordered or demixed. Learned potentials quenched them from the melt (NEP89, under 1 GPa, at about 200 and 500 K/ps; PET-MAD-S 1.6 at about 300 K/ps), with springs to keep hot anions from pairing. The learned PET-MAD-S 1.6 annealed each briefly and kept whichever of 360 or more local disturbances, swaps of unlike atoms among them, lowered it, and r²SCAN relaxed it to about zero stress. Such a glass can still settle further, and a deposited film can be more porous, less pure or crystalline.", "atoms_in_a_cell": {"N": 56, "W": 56}, "in_r²SCAN_without_spin": {"density_g_cm3": 14.01, "one_cell's_rough_bulk_modulus_GPa": 280, "states_at_the_Fermi_level_per_eV_and_atom": 0.3, "mean_Bader_charges_e": {"N": -1.47, "W": 1.47}}}, "over_the_voids": {"solution_energy_eV": {"count": 6, "mean": {"r²SCAN": -2.34, "PBEsol": -2.62, "RPBE": -1.93}, "r²SCAN's_range": [-2.83], "r²SCAN's_standard_error": 0.17, "methods'_agreement_beyond_0.05_eV": {"on_each_member's_sign": {"agree": 6, "disagree": 0}, "on_each_pair's_order": {"agree": 13, "disagree": 1, "too_close_to_tell": 1}}}, "barrier_eV": {"count": 6, "mean": {"r²SCAN": 1.48, "PBEsol": 1.54, "RPBE": 1.35}, "r²SCAN's_range": [2.02], "r²SCAN's_standard_error": 0.17, "methods'_agreement_beyond_0.05_eV": {"on_each_member's_sign": {"agree": 6, "disagree": 0}, "on_each_pair's_order": {"agree": 10, "disagree": 0, "too_close_to_tell": 5}}}, "top_over_the_element_eV": {"count": 6, "mean": {"r²SCAN": -0.86, "PBEsol": -1.08, "RPBE": -0.58}, "r²SCAN's_range": [-1.68, -0.6], "r²SCAN's_standard_error": 0.17, "methods'_agreement_beyond_0.05_eV": {"on_each_member's_sign": {"agree": 6, "disagree": 0}, "on_each_pair's_order": {"agree": 8, "disagree": 3, "too_close_to_tell": 4}}}}, "voids": [{"cell": 1, "solution_energy_eV": {"r²SCAN": -2.61, "PBEsol": -2.97, "RPBE": -2.15}, "barrier_eV": {"r²SCAN": 2.01, "PBEsol": 2.09, "RPBE": 1.84}, "top_over_the_element_eV": {"r²SCAN": -0.6, "PBEsol": -0.88, "RPBE": -0.31}, "end_over_start_eV": {"r²SCAN": 1.25, "PBEsol": 1.33, "RPBE": 1.17}, "log10_of_the_hop's_rate_per_s": {"100 °C": {"r²SCAN": -14.3, "PBEsol": -15.3, "RPBE": -12.0, "spread": 3.3}, "400 °C": {"r²SCAN": -1.9, "PBEsol": -2.5, "RPBE": -0.6, "spread": 1.9}}, "in_r²SCAN": {"start's_distance_from_the_void_Å": 0.3, "at_the_start": {"neighbours": {"N": {"count": 5, "shortest_Å": 2.0, "mean_Å": 2.09}, "W": {"count": 9, "shortest_Å": 2.79, "mean_Å": 3.01}}, "charge_e": 1.72, "volume_Å³": 8.5, "moment_μB": 0.0, "atoms_near": "N -1.21 -1.21 1.02; N -0.74 1.61 1.03; N 0.56 1.31 -1.55; N 1.39 -0.58 1.51; N -0.78 -1.23 -1.58; W 0.72 1.22 2.41; W 0.30 -2.38 1.46; W -2.53 -1.25 -0.46; W 0.80 2.78 0.08; W 0.87 -0.73 -2.73; W -2.37 1.90 -0.08; W -2.10 0.10 2.30; N 2.62 -0.89 -1.69; W -1.39 1.29 -2.67; W 2.66 1.18 -1.61; N -2.92 0.53 -1.54; N 0.80 -3.32 -0.03; N -0.39 -0.31 3.40"}, "host_atoms_displaced_over_1_Å_at_the_start": {}, "rise_in_the_cell's_pressure_on_insertion_GPa": 0.43, "estimated_change_at_a_relaxed_volume_eV": {"solution_energy": 0.0, "barrier": -0.01}, "at_the_top": {"neighbours": {"N": {"count": 6, "shortest_Å": 1.98, "mean_Å": 2.21}, "W": {"count": 7, "shortest_Å": 2.61, "mean_Å": 3.09}}, "charge_e": 1.8, "volume_Å³": 8.7, "moment_μB": 0.0}, "moving_most_across_the_top": "N, 2.7 Å from the guest", "at_the_end": {"neighbours": {"N": {"count": 4, "shortest_Å": 2.01, "mean_Å": 2.04}, "W": {"count": 8, "shortest_Å": 2.72, "mean_Å": 3.06}}, "charge_e": 1.65, "volume_Å³": 9.2, "moment_μB": 0.0}, "jump_Å": 2.91, "neighbours_left_behind": 10, "other_atoms_that_moved_over_1_Å": [], "band": [[0.0, 0.0], [0.1, 0.23], [0.8, 1.13], [1.6, 1.66], [2.0, 2.0], [2.2, 1.45], [2.3, 1.03], [2.3, 1.18], [2.4, 1.64], [2.8, 1.42], [2.9, 1.21]], "band's_warnings": ["neb_end_point"], "other_bands'_tops_eV": ["2.00", "2.16", "2.16", "5.48 (unfinished)"], "moved_with_spin": false, "rise_in_the_cell's_pressure_from_start_to_top_GPa": 0.7}}, {"cell": 1, "solution_energy_eV": {"r²SCAN": -2.14, "PBEsol": -2.5, "RPBE": -1.92}, "barrier_eV": {"r²SCAN": 1.21, "PBEsol": 1.33, "RPBE": 1.2}, "top_over_the_element_eV": {"r²SCAN": -0.93, "PBEsol": -1.17, "RPBE": -0.72}, "end_over_start_eV": {"r²SCAN": -0.83, "PBEsol": -0.76, "RPBE": -0.74}, "log10_of_the_hop's_rate_per_s": {"100 °C": {"r²SCAN": -3.5, "PBEsol": -5.1, "RPBE": -3.3, "spread": 1.8}, "400 °C": {"r²SCAN": 4.1, "PBEsol": 3.2, "RPBE": 4.2, "spread": 1.0}}, "in_r²SCAN": {"start's_distance_from_the_void_Å": 1.2, "at_the_start": {"neighbours": {"N": {"count": 5, "shortest_Å": 1.96, "mean_Å": 2.05}, "W": {"count": 8, "shortest_Å": 2.65, "mean_Å": 3.04}}, "charge_e": 1.77, "volume_Å³": 8.1, "moment_μB": 0.0, "atoms_near": "N -0.04 0.76 -1.80; N -0.55 -1.94 -0.06; N -1.94 0.62 0.20; N 0.63 1.93 0.42; N 1.59 -0.47 1.40; W 1.45 -2.21 0.14; W -0.95 2.36 -0.86; W -2.45 -1.45 -0.24; W 2.16 0.05 -1.89; W 2.57 1.12 0.62; W 0.63 -0.80 3.09; N -2.54 -0.56 -2.16; N -0.65 -2.18 2.57; W -0.22 2.82 2.01; N 0.48 1.22 3.28; N 2.64 1.96 -1.31"}, "host_atoms_displaced_over_1_Å_at_the_start": {"W": 1}, "rise_in_the_cell's_pressure_on_insertion_GPa": 1.55, "estimated_change_at_a_relaxed_volume_eV": {"solution_energy": -0.03, "barrier": -0.01}, "at_the_top": {"neighbours": {"N": {"count": 5, "shortest_Å": 1.86, "mean_Å": 2.16}, "W": {"count": 7, "shortest_Å": 2.6, "mean_Å": 2.98}}, "charge_e": 1.77, "volume_Å³": 8.8, "moment_μB": 0.0, "atoms_near": "N 0.41 1.31 -1.27; N -0.25 -1.83 0.77; N -1.45 0.82 1.13; N -1.95 -0.32 -1.20; W -2.16 -1.26 0.72; N 1.05 2.07 1.17; W -0.52 2.65 0.02; W 1.75 -1.97 1.02; W 2.69 0.36 -1.22; W -1.04 0.94 -2.66; N 2.08 -0.29 2.22; N 1.93 -0.93 -2.36; W -2.96 1.27 -0.27; N -0.38 -2.49 -2.41; W 2.96 1.27 1.37"}, "moving_most_across_the_top": "the guest", "at_the_end": {"neighbours": {"N": {"count": 5, "shortest_Å": 2.0, "mean_Å": 2.09}, "W": {"count": 9, "shortest_Å": 2.8, "mean_Å": 3.13}}, "charge_e": 1.8, "volume_Å³": 8.1, "moment_μB": 0.0}, "jump_Å": 2.35, "neighbours_left_behind": 6, "other_atoms_that_moved_over_1_Å": [], "band": [[0.0, 0.0], [0.1, 0.06], [0.3, 0.33], [0.6, 0.98], [0.9, 1.28], [1.2, 1.24], [1.4, 1.19], [1.8, 0.67], [2.0, -0.14], [2.3, -0.64], [2.4, -0.74]], "band_ended_unconverged_with_forces_eV_Å": {"at_its_top": 0.009, "largest": 0.08}, "other_bands'_tops_eV": ["1.28", "1.28", "4.33 (unfinished)", "5.05 (unfinished)"], "moved_with_spin": false, "rise_in_the_cell's_pressure_from_start_to_top_GPa": 0.14}}, {"cell": 2, "solution_energy_eV": {"r²SCAN": -2.83, "PBEsol": -3.12, "RPBE": -2.28}, "barrier_eV": {"r²SCAN": 1.16, "PBEsol": 1.06, "RPBE": 1.06}, "top_over_the_element_eV": {"r²SCAN": -1.68, "PBEsol": -2.06, "RPBE": -1.22}, "end_over_start_eV": {"r²SCAN": 0.79, "PBEsol": 0.66, "RPBE": 0.69}, "log10_of_the_hop's_rate_per_s": {"100 °C": {"r²SCAN": -2.7, "PBEsol": -1.4, "RPBE": -1.5, "spread": 1.3}, "400 °C": {"r²SCAN": 4.5, "PBEsol": 5.2, "RPBE": 5.2, "spread": 0.7}}, "in_r²SCAN": {"start's_distance_from_the_void_Å": 1.7, "at_the_start": {"neighbours": {"N": {"count": 5, "shortest_Å": 1.86, "mean_Å": 2.09}, "W": {"count": 6, "shortest_Å": 2.68, "mean_Å": 2.96}}, "charge_e": 1.84, "volume_Å³": 8.7, "moment_μB": 0.0, "atoms_near": "N -1.40 -0.27 1.20; N 1.09 0.94 1.49; N 0.84 -1.85 0.49; N 0.04 1.89 -1.03; N -0.91 -1.07 -1.78; W -1.63 1.00 -1.88; W -0.89 -2.36 1.54; W 0.46 -2.57 -1.50; W -0.47 0.52 2.94; W 2.17 -0.80 1.94; W 1.08 2.83 0.50; N 1.85 -1.24 -2.26; N -1.32 2.18 2.18; N 0.25 -1.40 3.06; N 3.35 -0.17 0.37; N -3.19 -0.10 -1.11; N -2.68 -2.32 0.60"}, "host_atoms_displaced_over_1_Å_at_the_start": {"N": 1, "W": 1}, "rise_in_the_cell's_pressure_on_insertion_GPa": 0.19, "estimated_change_at_a_relaxed_volume_eV": {"solution_energy": 0.0, "barrier": 0.0}, "at_the_top": {"neighbours": {"N": {"count": 6, "shortest_Å": 2.06, "mean_Å": 2.18}, "W": {"count": 8, "shortest_Å": 2.71, "mean_Å": 3.07}}, "charge_e": 1.81, "volume_Å³": 8.5, "moment_μB": 0.0, "atoms_near": "N 0.27 1.10 1.72; N -0.15 -1.95 0.80; N -1.94 -0.15 0.93; N 0.68 -1.11 -1.72; N -0.96 1.88 -0.77; N 2.23 -0.24 0.64; W 1.04 -0.86 2.35; W -2.63 0.57 -0.74; N -2.05 -1.29 -1.51; W 0.11 2.86 0.77; W -0.60 -2.71 -1.16; W 2.54 -1.38 -0.99; W -1.36 0.45 2.78; W 3.07 1.19 -0.78; N 2.05 2.76 0.03; N 0.67 1.49 -3.05; W -1.89 -2.34 1.83"}, "moving_most_across_the_top": "W, 2.8 Å from the guest", "at_the_end": {"neighbours": {"N": {"count": 5, "shortest_Å": 1.98, "mean_Å": 2.13}, "W": {"count": 7, "shortest_Å": 2.67, "mean_Å": 2.95}}, "charge_e": 1.65, "volume_Å³": 8.9, "moment_μB": 0.0}, "jump_Å": 2.35, "neighbours_left_behind": 7, "other_atoms_that_moved_over_1_Å": ["W 1.4"], "band": [[0.0, 0.0], [0.3, 0.69], [0.8, 0.84], [1.1, 1.12], [1.4, 0.63], [1.6, 0.47], [1.5, 0.35], [1.5, 0.14], [1.5, 0.42], [2.2, 1.0], [2.4, 0.67]], "band's_warnings": ["neb_end_point"], "other_bands'_tops_eV": ["2.01 (unfinished)", "2.01 (unfinished)", "2.03 (unfinished)", "2.29 (unfinished)"], "moved_with_spin": false, "rise_in_the_cell's_pressure_from_start_to_top_GPa": 0.08}}, {"cell": 2, "solution_energy_eV": {"r²SCAN": -2.63, "PBEsol": -3.27, "RPBE": -2.33}, "barrier_eV": {"r²SCAN": 2.02, "PBEsol": 1.99, "RPBE": 1.8}, "top_over_the_element_eV": {"r²SCAN": -0.61, "PBEsol": -1.28, "RPBE": -0.53}, "end_over_start_eV": {"r²SCAN": 1.76, "PBEsol": 1.73, "RPBE": 1.56}, "log10_of_the_hop's_rate_per_s": {"100 °C": {"r²SCAN": -14.4, "PBEsol": -14.0, "RPBE": -11.4, "spread": 3.0}, "400 °C": {"r²SCAN": -2.0, "PBEsol": -1.8, "RPBE": -0.3, "spread": 1.7}}, "in_r²SCAN": {"start's_distance_from_the_void_Å": 1.8, "at_the_start": {"neighbours": {"N": {"count": 5, "shortest_Å": 1.99, "mean_Å": 2.11}, "W": {"count": 6, "shortest_Å": 2.7, "mean_Å": 3.11}}, "charge_e": 1.85, "volume_Å³": 9.4, "moment_μB": 0.0}, "host_atoms_displaced_over_1_Å_at_the_start": {"W": 2}, "rise_in_the_cell's_pressure_on_insertion_GPa": 0.43, "estimated_change_at_a_relaxed_volume_eV": {"solution_energy": -0.01, "barrier": -0.02}, "at_the_top": {"neighbours": {"N": {"count": 6, "shortest_Å": 1.92, "mean_Å": 2.28}, "W": {"count": 7, "shortest_Å": 2.68, "mean_Å": 3.0}}, "charge_e": 1.7, "volume_Å³": 9.2, "moment_μB": 0.0, "atoms_near": "N 0.85 0.32 -1.69; N -0.85 -1.84 -0.51; N -1.98 0.15 0.85; N 0.71 1.60 1.30; N 1.80 -1.85 0.32; W -1.20 -1.85 1.52; W 0.92 -1.98 -1.65; N -1.93 1.11 -1.60; W -0.85 1.22 2.31; W -2.66 -0.80 -1.01; W -0.78 0.17 -2.94; W -2.61 1.99 0.00; N -1.23 -0.64 3.20; N 2.18 2.72 -0.27; W 0.50 3.53 0.18"}, "moving_most_across_the_top": "the guest", "at_the_end": {"neighbours": {"N": {"count": 5, "shortest_Å": 1.91, "mean_Å": 2.11}, "W": {"count": 7, "shortest_Å": 2.68, "mean_Å": 2.9}}, "charge_e": 1.7, "volume_Å³": 8.8, "moment_μB": 0.0}, "jump_Å": 2.03, "neighbours_left_behind": 6, "other_atoms_that_moved_over_1_Å": [], "band": [[0.0, 0.0], [0.2, 0.1], [0.7, 0.63], [1.1, 1.08], [1.4, 1.67], [1.7, 1.97], [2.0, 1.7]], "other_bands'_tops_eV": ["2.26 (unfinished)", "2.27 (unfinished)", "2.63 (unfinished)", "2.66 (unfinished)"], "moved_with_spin": false, "rise_in_the_cell's_pressure_from_start_to_top_GPa": 0.62}}, {"cell": 3, "solution_energy_eV": {"r²SCAN": -2.01, "PBEsol": -2.12, "RPBE": -1.54}, "barrier_eV": {"r²SCAN": 1.31, "PBEsol": 1.38, "RPBE": 1.17}, "top_over_the_element_eV": {"r²SCAN": -0.7, "PBEsol": -0.74, "RPBE": -0.37}, "end_over_start_eV": {"r²SCAN": 1.25, "PBEsol": 1.2, "RPBE": 1.01}, "log10_of_the_hop's_rate_per_s": {"100 °C": {"r²SCAN": -4.8, "PBEsol": -5.8, "RPBE": -2.9, "spread": 2.9}, "400 °C": {"r²SCAN": 3.3, "PBEsol": 2.8, "RPBE": 4.4, "spread": 1.6}}, "in_r²SCAN": {"start's_distance_from_the_void_Å": 1.5, "at_the_start": {"neighbours": {"N": {"count": 5, "shortest_Å": 2.0, "mean_Å": 2.22}, "W": {"count": 9, "shortest_Å": 2.71, "mean_Å": 3.05}}, "charge_e": 1.66, "volume_Å³": 9.2, "moment_μB": 0.0, "atoms_near": "N -0.79 0.48 1.78; N -0.81 1.26 -1.48; N 1.95 -0.77 -0.47; N -0.47 -1.97 1.24; N -2.37 -0.66 -0.34; W -1.14 -2.39 -0.59; W 0.67 1.68 2.15; W -0.71 2.86 -0.22; N -0.72 -1.46 -2.47; W 2.76 0.16 1.16; W 1.21 -1.90 -2.06; W 0.16 -1.02 2.88; W -2.75 0.66 1.22; W -0.48 0.41 -3.32; W -2.88 0.93 -1.54; N 1.63 0.10 -3.00; N 1.21 3.09 -0.88; N 2.43 2.24 0.98"}, "host_atoms_displaced_over_1_Å_at_the_start": {}, "rise_in_the_cell's_pressure_on_insertion_GPa": 1.06, "estimated_change_at_a_relaxed_volume_eV": {"solution_energy": -0.02, "barrier": -0.05}, "at_the_top": {"neighbours": {"N": {"count": 4, "shortest_Å": 1.95, "mean_Å": 2.12}, "W": {"count": 8, "shortest_Å": 2.59, "mean_Å": 2.88}}, "charge_e": 1.54, "volume_Å³": 8.8, "moment_μB": 0.0, "atoms_near": "N -1.51 -1.01 0.70; N 1.43 0.26 -1.33; N -1.39 1.76 0.16; N 1.12 -2.03 0.15; W 2.25 1.22 0.37; W -0.71 -0.34 2.53; W -1.91 -1.34 -1.36; W -0.05 2.40 1.42; W 1.89 -1.30 1.87; W 0.46 -0.93 -2.82; W -0.63 -2.95 0.85; W 2.82 -1.37 -0.83; N -3.24 0.25 -1.26; N -0.46 -2.60 -2.32; N -1.45 -0.41 -3.19; N 1.65 3.18 0.24"}, "moving_most_across_the_top": "the guest", "at_the_end": {"neighbours": {"N": {"count": 3, "shortest_Å": 1.9, "mean_Å": 1.94}, "W": {"count": 9, "shortest_Å": 2.62, "mean_Å": 2.86}}, "charge_e": 1.49, "volume_Å³": 8.5, "moment_μB": 0.0}, "jump_Å": 1.92, "neighbours_left_behind": 7, "other_atoms_that_moved_over_1_Å": [], "band": [[0.0, 0.0], [0.1, 0.09], [0.2, 0.03], [0.3, 0.05], [0.7, 0.61], [1.0, 1.12], [1.4, 1.4], [1.8, 1.34], [1.9, 1.32]], "band's_warnings": ["neb_end_point"], "other_bands'_tops_eV": ["3.32 (unfinished)", "3.86 (unfinished)", "4.77 (unfinished)"], "proposed_paths_that_gave_no_band": 1, "moved_with_spin": false, "rise_in_the_cell's_pressure_from_start_to_top_GPa": 1.0}}, {"cell": 3, "barrier_eV": {"PBEsol": 1.37, "RPBE": 1.02}, "end_over_start_eV": {"PBEsol": 0.41, "RPBE": 0.11}, "log10_of_the_hop's_rate_per_s": {"100 °C": {"r²SCAN": -2.7, "PBEsol": -5.6, "RPBE": -0.8, "spread": 4.8}, "400 °C": {"r²SCAN": 4.5, "PBEsol": 2.9, "RPBE": 5.5, "spread": 2.6}}, "in_r²SCAN": {"start's_distance_from_the_void_Å": 0.7, "at_the_start": {"neighbours": {"N": {"count": 4, "shortest_Å": 2.02, "mean_Å": 2.11}, "W": {"count": 9, "shortest_Å": 2.64, "mean_Å": 3.05}}, "charge_e": 1.61, "volume_Å³": 9.1, "moment_μB": 0.0}, "host_atoms_displaced_over_1_Å_at_the_start": {"N": 2, "W": 2}, "rise_in_the_cell's_pressure_on_insertion_GPa": 2.7, "estimated_change_at_a_relaxed_volume_eV": {"solution_energy": -0.11, "barrier": -0.21}, "at_the_top": {"neighbours": {"N": {"count": 4, "shortest_Å": 1.91, "mean_Å": 2.11}, "W": {"count": 9, "shortest_Å": 2.67, "mean_Å": 3.15}}, "charge_e": 1.67, "volume_Å³": 9.3, "moment_μB": 0.0}, "moving_most_across_the_top": "the guest", "at_the_end": {"neighbours": {"N": {"count": 3, "shortest_Å": 1.9, "mean_Å": 1.94}, "W": {"count": 9, "shortest_Å": 2.61, "mean_Å": 3.07}}, "charge_e": 1.62, "volume_Å³": 9.1, "moment_μB": 0.0}, "jump_Å": 2.41, "neighbours_left_behind": 7, "other_atoms_that_moved_over_1_Å": [], "band": [[0.0, 0.0], [0.0, 0.44], [0.1, 0.39], [0.3, 0.26], [0.4, 0.37], [0.6, 0.45], [1.4, 0.49], [1.9, 1.0], [2.4, 0.23]], "other_bands'_tops_eV": ["1.17 (unfinished)", "1.66 (unfinished)"], "proposed_paths_that_gave_no_band": 1, "moved_with_spin": false, "rise_in_the_cell's_pressure_from_start_to_top_GPa": 1.9}}], "run_times": ["a search for paths on the learned potential PET-MAD-S 1.6 (113 atoms): 5,538 s on 16 vCPUs (AMD EPYC).", "r²SCAN relaxations and elastic bands in our DFT code, for a guest in a void, 16 runs (113 atoms): 25 to 118 s each on one H200.", "searches for saddles and their ends with a learned potential, and not DFT, 8 runs (113 atoms): 55 to 161 s each on one shared H100.", "searches for lower electronic states, and single points in r²SCAN, PBEsol and RPBE, in our DFT code, 7 runs (112 to 113 atoms): 30 to 92 s each on one H200.", "a search for paths on the learned potential PET-MAD-S 1.6, 2 runs (113 atoms): 1,886 to 1,928 s each on 4 vCPUs (AMD EPYC).", "r²SCAN relaxation of an element's crystal in our DFT code (2 atoms): 12 s on 8 vCPUs (AMD EPYC).", "PBEsol relaxation of an element's crystal in our DFT code (2 atoms): 8 s on 8 vCPUs (AMD EPYC).", "RPBE relaxation of an element's crystal in our DFT code (2 atoms): 8 s on 8 vCPUs (AMD EPYC).", "searches for lower electronic states, and single points in r²SCAN, PBEsol and RPBE, in our DFT code, 2 runs (112 atoms): 30 to 36 s each on one H100."]}